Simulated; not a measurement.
{"formula": "CaPt3O6", "space_group": "Cmmm", "property": "Seebeck coefficient against doping and temperature", "of": {"carriers": "electrons"}, "method": {"name": "Boltzmann equation at a constant relaxation time, on r²SCAN's bands with spin–orbit coupling", "program": "The DFT code and BoltzTraP2 26.3.1", "known_error": "In our tests on 18 doped crystals with gaps under 1 eV in r²SCAN, it missed 76 measured coefficients by 24 μV/K in the median, and nine in ten by under 100."}, "notes": ["BoltzTraP2 interpolated the bands from 436 k-points that symmetry leaves distinct, and misses further points near the edges by about 1 meV.", "The undoped values hang on the gap, and the coefficient above all on the assumption that electrons and holes have the same relaxation time.", "Each mass is that of one parabolic band with as many electrons and the same conductivity or Seebeck coefficient. Those are of the electrons alone, and count the undoped crystal's own among them.", "The values without an axis are for grains of all orientations side by side.", "While one sign of carrier conducts, the coefficient depends on how the relaxation time changes with energy, and not on its length. The second set of values has scattering in proportion to the density of states, which in doped crystals missed measurements by more, nearly always falling short, and sometimes had the wrong sign.", "Doping only moves the Fermi level in the static crystal's bands, which is crude at 10²¹ per cm³. Phonon drag and polarons are left out, and whether the crystal can be so doped or so heated isn't calculated."], "caution": "Some of these results are doubtful; see the notes after them.", "structure": {"cell": {"a": 7.228, "b": 10.181, "c": 3.228}, "sites": [["Ca", "2a", 0, 0, 0], ["Pt", "2b", 0.5, 0, 0], ["Pt", "4f", 0.25, 0.25, 0.5], ["O", "4j", 0, 0.1625, 0.5], ["O", "8p", 0.2059, 0.3699, 0]], "relaxed_in": "r²SCAN", "starting_structure": "a calculated one, made by putting other elements into a structure from the Materials Project or the Crystallography Open Database and relaxing it with the learned potential PET-OMat"}, "values": {"net_doping_per_cm3": [1e+18, 1e+19, 1e+20, 1e+21], "seebeck_coefficient_microvolt_per_K": {"300 K": [160, -370, -230, -79], "600 K": [205, 174, -124, -152], "900 K": [149, 143, 72, -175]}, "seebeck_coefficient_with_scattering_by_density_of_states_microvolt_per_K": {"300 K": [-4, -358, -194, -32], "600 K": [258, 228, -59, -94], "900 K": [251, 248, 202, -100]}, "seebeck_coefficient_by_axis_microvolt_per_K": {"a": {"300 K": [-538, -411, -218, -56], "600 K": [-361, -353, -279, -108], "900 K": [-303, -301, -277, -148]}, "b": {"300 K": [-553, -446, -252, -88], "600 K": [-400, -395, -327, -155], "900 K": [-350, -348, -325, -193]}, "c": {"300 K": [416, -292, -226, -91], "600 K": [311, 298, 28, -176], "900 K": [225, 222, 180, -176]}}, "conductivity_over_relaxation_time_1e18_per_ohm_m_s": {"300 K": [0.05, 0.12, 1.1, 11], "600 K": [1.6, 1.5, 1.6, 11], "900 K": [5.8, 5.7, 5.1, 11]}, "conductivity_over_relaxation_time_by_axis_1e18_per_ohm_m_s": {"a": {"300 K": [0.025, 0.13, 1.3, 10], "600 K": [0.4, 0.45, 1.2, 8.6], "900 K": [1.1, 1.2, 1.6, 7.3]}, "b": {"300 K": [0.015, 0.08, 0.83, 10], "600 K": [0.35, 0.39, 1.0, 9.9], "900 K": [1.3, 1.3, 1.8, 9.7]}, "c": {"300 K": [0.11, 0.15, 1.3, 13], "600 K": [4.1, 3.7, 2.6, 14], "900 K": [15, 15, 12, 17]}}, "undoped_seebeck_coefficient_microvolt_per_K": {"300 K": 343, "600 K": 208, "900 K": 150}, "undoped_seebeck_coefficient_with_scattering_by_density_of_states_microvolt_per_K": {"300 K": 202, "600 K": 261, "900 K": 251}, "undoped_seebeck_coefficient_by_axis_microvolt_per_K": {"a": {"300 K": -551, "600 K": -362, "900 K": -304}, "b": {"300 K": -543, "600 K": -401, "900 K": -350}, "c": {"300 K": 517, "600 K": 313, "900 K": 225}}, "undoped_conductivity_over_relaxation_time_1e18_per_ohm_m_s": {"300 K": 0.057, "600 K": 1.6, "900 K": 5.8}, "undoped_conductivity_over_relaxation_time_by_axis_1e18_per_ohm_m_s": {"a": {"300 K": 0.017, "600 K": 0.39, "900 K": 1.1}, "b": {"300 K": 0.011, "600 K": 0.34, "900 K": 1.3}, "c": {"300 K": 0.14, "600 K": 4.1, "900 K": 15}}, "undoped_carriers_of_each_sign_per_cm3": {"300 K": 1.2e+18, "600 K": 3.5e+19, "900 K": 1.3e+20}, "fermi_level_above_the_conduction_band_bottom_eV": {"300 K": [-0.11, -0.06, 0.0, 0.13], "600 K": [-0.11, -0.11, -0.05, 0.1], "900 K": [-0.12, -0.12, -0.09, 0.07]}, "conductivity_mass_in_electron_masses": {"300 K": [2.5, 2.5, 2.5, 2.6], "600 K": [2.5, 2.5, 2.5, 2.6], "900 K": [2.6, 2.6, 2.6, 2.6]}, "seebeck_mass_in_electron_masses": {"300 K": [2.7, 2.7, 2.7, 2.8], "600 K": [2.8, 2.8, 2.9, 3.1], "900 K": [3.1, 3.1, 3.1, 3.2]}, "highest_power_factor_over_relaxation_time_1e10_W_per_m_K2_s": {"300 K": 7.2, "600 K": 25, "900 K": 35}, "doping_at_that_power_factor_per_cm3": {"300 K": 3e+20, "600 K": 1e+21, "900 K": 1e+21}, "seebeck_coefficient_at_that_power_factor_microvolt_per_K": {"300 K": -141, "600 K": -152, "900 K": -175}, "gap_of_these_bands_eV": 0.27}, "ground_state": {"method": "r²SCAN", "program": "dft", "energy_above_hull_meV_per_atom": 0, "magnetic_order": "none"}, "notes_on_the_results": {"notes": ["The undoped crystal's own electrons and holes change the coefficient by 10 μV/K or more up to 10¹⁹ per cm³ at 300 K, up to 10²⁰ at 600 K and up to 10²¹ at 900 K, and the second set's often at heavier doping and lower temperature too. Those values, of which some even have their sign reversed, hang on the gap, and on giving electrons and holes the same relaxation time. r²SCAN usually makes a gap too narrow. HSE06 gives these bands a gap of 1.02 eV.", "The bands have a gap of 0.27 eV, against a gap of 0.31 eV without spin–orbit coupling.", "Within 0.3 eV of their bottom, the conduction bands have minima at the zone-boundary point k = (0, 1, 0.5) (one valley) and at a point near k = (0, 1, 0.38) (2 valleys, 0.26 eV higher). Here k is in the reciprocal axes of the conventional cell. Valleys with a barrier of under 15 meV between them count as one.", "The highest power factor is sought among the dopings of 10¹⁷ to 10²¹ per cm³ that give the coefficient the carriers' own sign, and leave the Fermi level within 0.5 eV of the gap. At 600 and 900 K it is still rising at one of those limits.", "The remaining notes are on the crystal's structure and ground state.", "In r²SCAN, a gap as narrow as this crystal's is often half the real one, or less."]}, "run_times": {"this_property": ["r²SCAN+SOC single point with band energies, 3 runs (10 atoms, 144 k-points): from 11 s (bands at 63 k-points) to 26 s (bands at 248 k-points) on 16 vCPUs (AMD EPYC), summing to 57 s.", "BoltzTraP2, band interpolation and Boltzmann transport (10 atoms, 6 bands, 436 irreducible k-points): 6 s on 4 vCPUs (AMD EPYC).", "BoltzTraP2, band interpolation and search for valleys (10 atoms, 6 bands, 436 irreducible k-points): 4 s on 4 vCPUs (AMD EPYC).", "Together these used 16 vCPU-minutes."]}}